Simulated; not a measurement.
{"formula": "Sc2CuN", "space_group": "Cmcm", "property": "electric field gradients and quadrupole couplings", "method": {"name": "r²SCAN", "program": "dft", "known_error": "In our tests on 74 crystals, 83 quadrupole couplings of various elements lay typically 10% from the measured ones, and within 25% four times in five, though small ones can be far off."}, "notes": ["The gradients are for atoms at rest. Vzz is the tensor's principal value of largest size. A coupling is the size of eQVzz/h, for the isotope's tabulated quadrupole moment Q (Stone, IAEA, INDC(NDS)-0833, 2021). A site's number counts its element's sites in the structure's order."], "caution": "Some of these results are doubtful; see the notes after them.", "structure": {"cell": {"a": 3.195, "b": 16.061, "c": 4.479}, "sites": [["Sc", "4c", 0, 0.0946, 0.25], ["Sc", "4c", 0, 0.2919, 0.25], ["Cu", "4c", 0, 0.462, 0.25], ["N", "4c", 0, 0.6993, 0.25]], "relaxed_in": "r²SCAN", "starting_structure": "a calculated one from the Alexandria database"}, "values": {"sites": {"Sc1": {"Vzz_1e21_V_per_m2": 1.64, "asymmetry": 0.13, "isotope": "45Sc", "quadrupole_coupling_size_MHz": 8.72, "highest_NQR_line_MHz": 1.86}, "Sc2": {"Vzz_1e21_V_per_m2": -2.79, "asymmetry": 0.39, "isotope": "45Sc", "quadrupole_coupling_size_MHz": 14.8, "highest_NQR_line_MHz": 3.13}, "Cu": {"Vzz_1e21_V_per_m2": -5.96, "asymmetry": 0.44, "Vzz_axis": "along c", "isotope": "63Cu", "quadrupole_coupling_size_MHz": 31.7, "highest_NQR_line_MHz": 16.4}, "N": {"Vzz_1e21_V_per_m2": 0.51, "asymmetry": 0.51, "isotope": "14N", "quadrupole_coupling_size_MHz": 0.254, "highest_NQR_line_MHz": 0.223}}}, "ground_state": {"method": "r²SCAN", "program": "dft", "energy_above_hull_meV_per_atom": 94, "magnetic_order": "none"}, "notes_on_the_results": {"notes": ["By Löwdin's projections, Cu's d orbitals hold 9.70 electrons, and dxy + dx²−y² − (dxz + dyz)/2 − dz² is 0.00, with z along the axis of Vzz. These counts move charge from anions to cations, so they compare only between sites with like neighbours, and to about 0.03 electron. A positive imbalance makes Vzz more positive, but uneven p orbitals, which aren't counted, often outweigh it.", "At Sc1, Sc2 and N, a coarser mesh of k-points may change the gradient by up to a quarter, or by 0.04 × 10²¹ V/m² where it is small."]}, "run_times": {"this_property": ["r²SCAN single point with electric field gradients, 2 runs (8 atoms): 12 s (1,620 k-points) and 21 s (3,520 k-points) on 16 vCPUs (AMD EPYC).", "r²SCAN single point (8 atoms, 972 k-points): 27 s on 4 vCPUs (AMD EPYC).", "Together these used 11 vCPU-minutes."]}}